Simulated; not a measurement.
{"formula": "IrPt4", "space_group": "I4/m", "property": "Mössbauer parameters", "of": {"nucleus": "193Ir"}, "method": {"name": "r²SCAN", "program": "dft", "known_error": "These runs use's own PAW data, which differ from the ground state's."}, "notes": ["Spin–orbit coupling is left out, which can move the gradients at and beside Ir and Pt. In our tests it moved some heavy elements' by next to nothing, and Bi's in Bi₂Se₃ by over half."], "caution": "The crystal's structure or ground state is in some doubt; see the notes after the results.", "structure": {"cell": {"a": 6.196, "c": 3.922}, "sites": [["Ir", "2a", 0, 0, 0], ["Pt", "8h", 0.2025, 0.3992, 0]], "relaxed_in": "r²SCAN", "starting_structure": "a calculated one from the Alexandria database"}, "values": {"sites": {"Ir": {"isomer_shift_mm_per_s": -0.7, "quadrupole_splitting_mm_per_s": 0.0, "Vzz_1e21_V_per_m2": -0.028, "asymmetry": 0, "Vzz_axis": "along c"}}}, "ground_state": {"method": "r²SCAN", "program": "dft", "energy_above_hull_meV_per_atom": 50, "magnetic_order": "none"}, "notes_on_the_results": {"notes": ["The parameters are for atoms at rest. Velocities are for the γ ray of 73 keV. The splitting has the sign of eQVzz, for the ground level's tabulated quadrupole moment Q of +751 mb (Stone, IAEA, INDC(NDS)-0833, 2021).", "By Löwdin's projections in the DFT code, Ir's d orbitals hold 7.88 electrons, and dxy + dx²−y² − (dxz + dyz)/2 − dz² is +0.01, with z along the axis of Vzz. These counts move charge from anions to cations, so they compare only between sites with like neighbours, and to about 0.03 electron. A positive imbalance makes Vzz more positive, but uneven p orbitals, which aren't counted, often outweigh it.", "The isomer shift is against Ir metal, from the density at the nucleus by a straight line that is fitted to the measured shifts of 7 sites. So few sites make the known error itself unsure, and five of them are complex ions, which we calculated in salts of our own choice.", "The remaining notes are on the crystal's structure and ground state.", "Another structure of this formula, one from Alexandria in space group R-3m, lies 19 meV per atom below the crystal."]}, "run_times": {"this_property": ["r²SCAN single point with electric field gradients (5 atoms, 5,324 k-points): 36 s on 4 vCPUs (Intel Xeon).", "r²SCAN single point with electric field gradients on a coarser k-mesh as a check (5 atoms, 2,592 k-points): 33 s on 4 vCPUs (Intel Xeon).", "r²SCAN single point (5 atoms, 1,215 k-points): 12 s on 4 vCPUs (Intel Xeon).", "Together these used 5.4 vCPU-minutes."]}}